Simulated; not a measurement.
{"title": "Selective deposition: binding and first reactions of SiH₄ [silane] on methylated amorphous SiO₂ (a model of SiOCH), with 2.8 Si–CH₃ and 1.4 OH per nm²", "notation": "A star marks what is bound to the surface.", "series": [{"series": "Selective deposition: SiH₄ [silane] on each surface", "what_changes": "the surface"}, {"series": "Selective deposition: each precursor on methylated amorphous SiO₂ (a model of SiOCH), with 2.8 Si–CH₃ and 1.4 OH per nm²", "what_changes": "the precursor"}], "method": {"slab": "The slab was cut from a glass that the learned potential PET-MAD-S 1.6 quenched from the melt, and that r²SCAN+rVV10 relaxed to zero stress. Its lower part is held, and the cut bonds there are capped with H or OH. That potential chose which silanols to condense, and CH₃ then took the place of four of the six OH that were left. One OH lies in the open, and the other is sheltered, on a Si that also bears a CH₃. r²SCAN+rVV10 relaxed that, and found none of a learned potential's annealed forms lower. For this record DFT relaxed all but the 34 held atoms of the slab's 109 (Si₂₉C₄H₂₀O₅₆), in a periodic cell of 12.05 by 12.04 Å at 91° (1.45 nm²) that is 27.5 Å high.", "dft": "Plane-wave PAW DFT, with a cutoff of 540 eV (around which the plane waves fade out), the Γ point alone, Gaussian smearing of 0.01 eV and a dipole correction. Each gas is one molecule in a box, at the same cutoff. Structures were converged on r²SCAN+rVV10's own forces, to 0.03 eV/Å unless a doubt says otherwise, by our optimiser, in which a learned potential only chooses the next point. Each energy is then a single point with a search for lower electronic states, magnetic ones included. The values in HSE06-D3(BJ), optB88-vdW, rev-vdW-DF2 and ωB97M-V are such single points on r²SCAN+rVV10's structures, and not those methods' own minima or saddles.", "search_for_poses": "Poses of the whole molecule were proposed by the learned potential PET-MAD-S 1.6.0 and another learned potential, from 208 starts and by brief heating. DFT relaxed 6 of the lowest. The bound state is the lowest that stayed whole, of those and of the reactions' own starts, and a lower one may exist.", "search_for_reactions": "The sorts of reaction were chosen by rule, from the molecule's groups and the face's sites. Each was searched with the potential PET-MAD (PET-MAD-S 1.6, learned from r²SCAN without spin), with D3(BJ) added, from many docked starts at a few sites of each kind and from the lowest poses, by climbing from half-made bonds and by driving them. A second search with a learned potential proposed further paths. DFT followed the likeliest paths of the likeliest sorts, going by their tops and by how firmly their products are held. A product is its own path's, and a lower one may lie at another site. A saddle has a negative curvature in DFT, and was followed down on both sides. No barrier was searched for between the gas, the bound state and a path's own start. A lower path, or another reaction altogether, may exist.", "warnings": "The optimiser's points go through the program's interface for dynamics, which can warn of a trajectory's energy whenever the search jumps to an unrelated structure. A real change of electronic state at a given structure shows against its single point, and is then listed as a doubt.", "states": "All of these are r²SCAN+rVV10's, unless a key names another method. An atom's number is its place in the cell, and a bonded neighbour is any atom within about 1.3 times the sum of the covalent radii, which at a saddle can be a mere contact. Energies count from the surface before the step, with any arriving gas far away. An imaginary wavenumber is from DFT's curvature along a direction that the optimiser's model gave, so its size is a lower limit. A slab's gap and edges are those of the whole thin slab at its k-points, surface states and underside included, so they aren't the material's own. Where a molecule has no bound empty level, its LUMO is a state of its box. The dipole is the whole cell's, and is positive where its positive end is on top. Lists of vibrations hold the other atoms still, and so can give a smaller imaginary one. Positions are those of the molecule and the atoms that hold it, with the vacuum along +z."}, "known_errors": ["This method's transition states missed our check against measurements: r²SCAN+rVV10 put 18 of 19, mostly of small molecules on silicon and metals, lower against the gas than experiments do, and was off by 0.38 eV on average (76% of their mean size, or 3.7 decades in a rate at 250 °C), and rev-vdW-DF2 by 0.30 eV (59%). A second check judged r²SCAN+rVV10's mean errors by pass marks that we fixed beforehand. Its measurements are mostly of small molecules, and its desorptions mostly of weakly bound ones, near 200 K. The 55 free-energy barriers to desorption from metals were 22% off, mostly too high, which passes, but is no better than guessing one value for all (rev-vdW-DF2 was 30% off, mostly too low, and misses). Without Au and Ag r²SCAN+rVV10's error is 32%, which would miss. The 31 on bare oxides and graphite were 18% off, which passes (rev-vdW-DF2 was 29% off, and misses). The 20 prefactors of desorption were 1.5 decades off, mostly too high, which only just passes, but is no better than guessing one value for all. The 16 free-energy barriers to a first reaction on metals were 26% off, mostly too low, which misses (rev-vdW-DF2 was 26% off, mostly too low, and misses). The 14 free-energy barriers to a layer's decomposition on metals were 51% off, mostly too high, which misses, and is no better than guessing one value for all (rev-vdW-DF2 was 50% off, and misses). The worst was four times too high, in a perfect layer that left its fragments no free site, and 3 more layers gave no value. The 10 chances that a precursor reacts at a collision were 4.2 decades off, too high in 8, which misses, and is no better than guessing one value for all (rev-vdW-DF2 was 4.0 decades off, too high in 8, and misses). About half of those references are our estimates from the dose that saturates a face, whereas the calculation is for its best site. The 12 chances that H₂ or CH₄ reacts at a collision with a metal were 1.6 decades off, too high in 12, which passes (rev-vdW-DF2 was 1.0 decades off, too high in 10, and passes). The 43 full layers' densities were 27% off, which misses. On metals the outcome was right for 42 of 43 molecules that react on heating, and 18 of 27 that leave whole, which misses. Another 5 of its slowest cases hadn't ended. No rate was checked for a precursor of Mo, Ru or Hf, on a native oxide, or for any precursor on a layer.", "In r²SCAN+rVV10, 39 bound states moved by 0.02 eV on average (1% of the binding), and by 0.2 eV at most. The tops of 34 fastest reactions moved by 0.11 eV (11% of the barrier): four were lower by 0.1 to 0.5 eV, and three were higher, the worst by 0.8 and 1.2 eV. Once a slower reaction's top fell by 0.5 eV, which made it the fastest. Both searches share their potentials and their rules for sites, so they can miss the same path.", "Outside the rates, energies are electronic ones, extrapolated to no smearing, with no zero-point, thermal or entropy terms and no spin–orbit coupling. They hold for this slab and coverage, and the slab's size wasn't varied for this case.", "The face is one ideal slab, without steps, defects or impurities other than any that its description names, and it carries one such molecule in each cell.", "These are calculated steps on ideal slabs, and no forecast of whether or where a film grows, even where the methods agree. A rule that we built on such steps called 22 of 50 published cases of selective deposition rightly (44%), where always saying “no selectivity” gets 25.", "The SiOCH slab may not be in its lowest form. "], "doubts": ["This is one patch of 1.5 nm² of one glass, whose sites differ from each other and from other patches'. It has strained small rings, and hollows about 5 Å deep. Its methyls are all on top, where a real low-k film also has them inside, and often pores."], "binding": {"value": {"quantity": "adsorption energy, which is negative where it binds. With its sign turned it's the barrier to desorption, if none lies in the way of adsorption", "eV": {"r²SCAN+rVV10": -0.28, "HSE06-D3(BJ)": -0.39, "optB88-vdW": -0.42, "rev-vdW-DF2": -0.29, "ωB97M-V": -0.33}, "agreement": "The slab's 5 methods with dispersion agree on the sign, and span 0.14 eV, or 50% of r²SCAN+rVV10's value."}, "relaxed_poses_above_the_lowest_in_r²SCAN+rVV10_eV": "0.00, 0.00, 0.00, 0.00, 0.00, 0.01. These are the relaxations' own energies, before any search for a lower magnetic state.", "held_by": "no bond or hydrogen bond, going by distances", "shortest_distances_Å": {"its Si to the face's O": 3.48}, "states": {"the surface alone": {"bonded_neighbours_Å": {"O53": "Si41 1.63, Si52 1.64", "O56": "Si62 1.64, Si41 1.64"}, "bader_charges_e": {"O53": -1.68, "O56": -1.68}, "gap_eV": {"r²SCAN+rVV10": 6.29, "HSE06-D3(BJ)": 7.33}, "band_edges_from_the_vacuum_eV": {"r²SCAN+rVV10": {"highest_filled": -7.73, "lowest_empty": -1.43}, "HSE06-D3(BJ)": {"highest_filled": -8.57, "lowest_empty": -1.24}}, "dipole_e_Å": -0.13}, "the free molecule": {"bonded_neighbours_Å": {"Si110": "H111 1.48, H113 1.48, H112 1.48, H114 1.48"}, "bader_charges_e": {"Si110": 2.77}, "homo_lumo_gap_eV": {"r²SCAN+rVV10": 8.81, "HSE06-D3(BJ)": 9.02}}, "the bound molecule": {"bonded_neighbours_Å": {"O53": "Si41 1.63, Si52 1.63", "O56": "Si62 1.64, Si41 1.64", "Si110": "H112 1.48, H114 1.48, H113 1.48, H111 1.48"}, "bader_charges_e": {"O53": -1.68, "O56": -1.68, "Si110": 2.76, "sum over the atoms from the gas": 0.01}, "gap_eV": {"r²SCAN+rVV10": 6.29, "HSE06-D3(BJ)": 7.34}, "dipole_e_Å": -0.18}}, "vibrations": {"method": "r²SCAN+rVV10, harmonic, with imaginary wavenumbers written as negative", "moving_atoms": "H4Si", "zero_point_energy_less_the_reactants_eV": 0.04, "wavenumbers_per_cm": [2256, 2234, 2223, 2218, 976, 966, 910, 902, 896, 217, 150, 116, 69, 60, 22]}, "positions_Å": "Si41 1.29 3.32 11.66; Si52 2.00 0.30 12.13; O53 1.96 1.93 12.19; O56 1.69 4.57 12.65; Si62 1.17 6.12 12.77; Si110 3.27 2.96 15.31; H111 3.18 4.41 15.62; H112 4.10 2.77 14.09; H113 1.91 2.43 15.10; H114 3.90 2.27 16.46"}, "reactions": [{"sort": "exchange of its H with the face's O–H", "equation": "O–H* + SiH₄ → O–SiH₃* + H₂", "reacting_bonds": {"where_the_path's_search_began": "at an OH bonded to one Si, with that group's own hydrogen", "bonds_to_form": ["H107–H113", "Si110–O106"], "bonds_to_break": ["O106–H107", "Si110–H113"]}, "outcome": "One saddle was found on the path.", "values": [{"quantity": "barrier, from the bound molecule to the highest saddle", "eV": {"r²SCAN+rVV10": 1.61, "HSE06-D3(BJ)": 1.71, "optB88-vdW": 1.73, "rev-vdW-DF2": 1.65, "ωB97M-V": 1.78}, "agreement": "The slab's 5 methods with dispersion span 0.17 eV, or 11% of r²SCAN+rVV10's value."}, {"quantity": "energy of the highest saddle, from the reactants apart", "eV": {"r²SCAN+rVV10": 1.33, "HSE06-D3(BJ)": 1.32, "optB88-vdW": 1.31, "rev-vdW-DF2": 1.36, "ωB97M-V": 1.46}, "agreement": "The slab's 5 methods with dispersion agree on the sign, and span 0.15 eV, or 11% of r²SCAN+rVV10's value."}, {"quantity": "reaction energy with all the products on the surface, from the reactants apart", "eV": {"r²SCAN+rVV10": -1.0, "HSE06-D3(BJ)": -1.0, "optB88-vdW": -1.1, "rev-vdW-DF2": -0.96, "ωB97M-V": -1.02}, "agreement": "The slab's 5 methods with dispersion agree on the sign, and span 0.14 eV, or 14% of r²SCAN+rVV10's value."}, {"quantity": "reaction energy with the by-product in the gas, from the reactants apart", "eV": {"r²SCAN+rVV10": -0.96, "HSE06-D3(BJ)": -0.94, "optB88-vdW": -1.04, "rev-vdW-DF2": -0.92, "ωB97M-V": -0.97}, "agreement": "The slab's 5 methods with dispersion agree on the sign, and span 0.12 eV, or 12% of r²SCAN+rVV10's value."}, {"quantity": "desorption energy of the by-product, which includes the surface's relaxation afterwards, with no barrier searched for", "eV": {"r²SCAN+rVV10": 0.04, "HSE06-D3(BJ)": 0.06, "optB88-vdW": 0.06, "rev-vdW-DF2": 0.05, "ωB97M-V": 0.05}, "agreement": "The slab's 5 methods with dispersion agree on the sign, and span 0.02 eV, about a value near zero."}], "states": [{"state": "the path's start", "is": "a minimum", "energy_eV": -0.26, "lengths_Å": {"H107–H113": 2.58, "Si110–O106": 3.31, "O106–H107": 0.96, "Si110–H113": 1.49}, "bonded_neighbours_Å": {"O106": "H107 0.96, Si71 1.62", "H107": "O106 0.96", "Si110": "H114 1.48, H112 1.48, H111 1.48, H113 1.49", "H113": "Si110 1.49"}, "bader_charges_e": {"O106": -1.43, "H107": 0.6, "Si110": 2.77, "H113": -0.7, "sum over the atoms from the gas": 0.01}, "gap_eV": {"r²SCAN+rVV10": 6.37, "HSE06-D3(BJ)": 7.4}, "dipole_e_Å": -0.08}, {"state": "the saddle", "is": "a saddle", "energy_eV": 1.33, "lengths_Å": {"H107–H113": 1.19, "Si110–O106": 1.89, "O106–H107": 1.1, "Si110–H113": 1.7}, "angles_deg": {"O106–H107–H113": 131, "Si110–H113–H107": 82, "H107–O106–Si110": 76, "H113–Si110–O106": 71}, "imaginary_wavenumber_per_cm": 1075, "bonded_neighbours_Å": {"O106": "H107 1.10, Si71 1.65, Si110 1.89", "H107": "O106 1.10", "Si110": "H114 1.48, H111 1.49, H112 1.50, H113 1.70, O106 1.89", "H113": "Si110 1.70"}, "bader_charges_e": {"O106": -1.55, "H107": 0.54, "Si110": 2.87, "H113": -0.61}, "gap_eV": {"r²SCAN+rVV10": 4.99, "HSE06-D3(BJ)": 5.72}, "dipole_e_Å": -0.25}, {"state": "the path's end", "is": "a minimum", "energy_eV": -1.0, "lengths_Å": {"H107–H113": 0.74, "Si110–O106": 1.64, "O106–H107": 2.84, "Si110–H113": 3.5}, "bonded_neighbours_Å": {"O106": "Si71 1.61, Si110 1.64", "H107": "H113 0.74", "Si110": "H114 1.48, H112 1.48, H111 1.48, O106 1.64", "H113": "H107 0.74"}, "bader_charges_e": {"O106": -1.69, "H107": 0.01, "Si110": 2.95, "H113": -0.01}, "gap_eV": {"r²SCAN+rVV10": 6.34, "HSE06-D3(BJ)": 7.39}, "dipole_e_Å": -0.11}, {"state": "the surface after the step", "is": "a minimum", "lengths_Å": {"Si110–O106": 1.64}, "bonded_neighbours_Å": {"O106": "Si71 1.61, Si110 1.64", "Si110": "H114 1.48, H112 1.48, H111 1.48, O106 1.64"}, "bader_charges_e": {"O106": -1.69, "Si110": 2.95}, "gap_eV": {"r²SCAN+rVV10": 6.34, "HSE06-D3(BJ)": 7.38}, "band_edges_from_the_vacuum_eV": {"r²SCAN+rVV10": {"highest_filled": -7.71, "lowest_empty": -1.38}, "HSE06-D3(BJ)": {"highest_filled": -8.55, "lowest_empty": -1.16}}, "dipole_e_Å": -0.11}, {"state": "the leaving gas", "is": "a molecule of H₂", "lengths_Å": {"H107–H113": 0.74}, "bonded_neighbours_Å": {"H107": "H113 0.74", "H113": "H107 0.74"}, "bader_charges_e": {"H107": 0.0, "H113": 0.0}, "homo_lumo_gap_eV": {"r²SCAN+rVV10": 10.91, "HSE06-D3(BJ)": 11.48}}], "vibrations_at_its_top": {"method": "r²SCAN+rVV10, harmonic, with imaginary wavenumbers written as negative", "moving_atoms": "H5OSi", "zero_point_energy_less_the_reactants_eV": -0.04, "wavenumbers_per_cm": [2212, 2185, 2120, 2101, 1633, 1174, 1128, 1054, 1038, 926, 826, 808, 662, 439, 243, 175, 160, 123, 52, 41, -1066]}, "positions_Å": {"the saddle": "Si71 10.27 0.69 14.46; O106 11.13 0.84 15.87; H107 11.12 1.59 16.68; Si110 12.95 1.05 16.33; H111 13.73 2.25 15.93; H112 13.24 0.11 15.19; H113 12.00 2.01 17.36; H114 13.51 0.31 17.48", "the surface after the step": "Si71 10.30 0.71 14.50; O106 11.14 0.90 15.85; Si110 12.67 0.81 16.45; H111 13.27 2.17 16.47; H112 13.48 -0.08 15.60; H114 12.60 0.28 17.83"}}], "rates": {"about": "Rates are by transition-state theory, from each named method's energies on r²SCAN+rVV10's structures, with a value for each temperature. The spread is the range of the methods' logarithms. rev-vdW-DF2 and optB88-vdW are close kin, so their agreement shows little. Gases are ideal, with their translation, rigid rotation, symmetry number and spin. Calculated vibrations are r²SCAN+rVV10's harmonic ones, of the whole molecule and of the surface's light atoms that it engages. A small imaginary one counts as real, and any under 50 cm⁻¹ is raised to that. Every site is taken to cover 0.2 nm², to match the calculated one, to ignore its neighbours and to trap each molecule that strikes it while it's empty. Desorption follows from that by detailed balance. “At once” marks a constant over kT/h, about 10¹³ s⁻¹, where this theory fails and no spread is given. A reaction's rate is how fast an unreacted site is converted for good, if that were its only reaction. A product can fall back until its by-product leaves, or until a further step uses it up, which is assumed to take a second. Only the time that a site spends unreacted is counted, so a rate can exceed that step's. The rate includes the wait for a molecule, so it can't exceed the collisions, and methods that all reach that limit may still differ on the barrier. Tunnelling, other conformers and a weakly bound molecule's free gliding are left out, so the spread isn't the whole error. These are single steps on an ideal face, and not rates of growth.", "celsius": [150, 250, 350, 450], "gas_pressure_Pa": 10, "log10_collisions_with_a_site_per_second": [4.7, 4.6, 4.6, 4.5], "the_whole_molecule": {"vibrations": "calculated", "entropy_of_adsorption_J_per_mol_K_at_250_C_and_1_bar": -104, "desorption": {"log10_prefactor_per_second_at_250_C": 13.8, "arrhenius_activation_energy_eV_at_250_C": {"r²SCAN+rVV10": 0.17, "rev-vdW-DF2": 0.18, "optB88-vdW": 0.31, "HSE06-D3(BJ)": 0.28, "ωB97M-V": 0.21}, "log10_rate_constant_per_second": {"r²SCAN+rVV10": [11.8, 12.2, 12.5, 12.6], "rev-vdW-DF2": [11.7, 12.1, 12.4, 12.5], "optB88-vdW": [10.1, 10.8, 11.3, 11.6], "HSE06-D3(BJ)": [10.5, 11.1, 11.6, 11.8], "ωB97M-V": [11.3, 11.8, 12.1, 12.3], "spread": [1.7, 1.4, 1.2, 1.0]}}, "log10_share_of_sites_taken_if_it_did_not_react": {"r²SCAN+rVV10": [-7.2, -7.6, -7.9, -8.1], "rev-vdW-DF2": [-7.0, -7.5, -7.8, -8.0], "optB88-vdW": [-5.5, -6.2, -6.7, -7.1], "HSE06-D3(BJ)": [-5.8, -6.5, -7.0, -7.3], "ωB97M-V": [-6.6, -7.2, -7.5, -7.8], "spread": [1.7, 1.4, 1.2, 1.0]}}, "reactions": [{"equation": "O–H* + SiH₄ → O–SiH₃* + H₂", "vibrations": "calculated", "over_its_transition_state_from_the_bound_molecule": {"log10_prefactor_per_second_at_250_C": 11.4, "arrhenius_activation_energy_eV_at_250_C": {"r²SCAN+rVV10": 1.5, "rev-vdW-DF2": 1.54, "optB88-vdW": 1.62, "HSE06-D3(BJ)": 1.61, "ωB97M-V": 1.67}, "log10_rate_constant_per_second": {"r²SCAN+rVV10": [-6.5, -3.1, -0.7, 0.9], "rev-vdW-DF2": [-6.9, -3.4, -1.0, 0.7], "optB88-vdW": [-7.9, -4.2, -1.7, 0.1], "HSE06-D3(BJ)": [-7.7, -4.1, -1.6, 0.2], "ωB97M-V": [-8.5, -4.7, -2.1, -0.2], "spread": [2.0, 1.6, 1.4, 1.1]}}, "log10_reverse_rate_constant_per_second": {"r²SCAN+rVV10": [-17.9, -12.6, -9.1, -6.5], "rev-vdW-DF2": [-17.7, -12.5, -9.0, -6.4], "optB88-vdW": [-18.7, -13.3, -9.6, -7.0], "HSE06-D3(BJ)": [-17.6, -12.4, -8.9, -6.4], "ωB97M-V": [-19.5, -13.9, -10.2, -7.5], "spread": [1.9, 1.5, 1.3, 1.1]}, "desorption_of_its_by_product": {"log10_prefactor_per_second_at_250_C": 11.9, "log10_rate_constant_per_second": {"r²SCAN+rVV10": [12.5, 12.4, 12.3, 12.2], "rev-vdW-DF2": [12.4, 12.3, 12.2, 12.1], "optB88-vdW": [12.2, 12.1, 12.1, 12.0], "HSE06-D3(BJ)": [12.2, 12.2, 12.1, 12.0], "ωB97M-V": [12.3, 12.2, 12.2, 12.1], "spread": [0.3, 0.3, 0.2, 0.2]}}, "log10_chance_that_a_colliding_molecule_reacts_before_it_leaves": {"r²SCAN+rVV10": [-18.3, -15.3, -13.2, -11.7], "rev-vdW-DF2": [-18.6, -15.5, -13.4, -11.9], "optB88-vdW": [-18.0, -15.0, -13.0, -11.5], "HSE06-D3(BJ)": [-18.2, -15.2, -13.1, -11.6], "ωB97M-V": [-19.8, -16.5, -14.2, -12.5], "spread": [1.8, 1.5, 1.2, 1.0]}, "log10_rate_per_site_per_second": {"r²SCAN+rVV10": [-13.7, -10.7, -8.6, -7.2], "rev-vdW-DF2": [-14.0, -10.9, -8.8, -7.3], "optB88-vdW": [-13.3, -10.4, -8.4, -7.0], "HSE06-D3(BJ)": [-13.5, -10.6, -8.6, -7.1], "ωB97M-V": [-15.1, -11.9, -9.6, -8.0], "spread": [1.8, 1.5, 1.2, 1.0]}}]}, "run_times": ["placing of the adsorbate's starts, by geometry alone: 3 s on 4 vCPUs (AMD EPYC).", "relaxations with a learned potential, and not DFT, 2 runs (114 atoms): 2 to 21 s each on one shared H100.", "anneals by molecular dynamics, and relaxations with a learned potential, and not DFT, 2 runs (112 to 114 atoms): 38 to 77 s each on one shared H100.", "search for poses with the learned potential PET-MAD-S 1.6.0 and D3 (114 atoms): 1,199 s on 16 vCPUs (Intel Xeon).", "r²SCAN+rVV10 relaxation, with the learned potential PET-MAD choosing the steps, 11 runs (109 to 114 atoms): 32 to 199 s each on 16 vCPUs (AMD EPYC, Intel Xeon).", "r²SCAN+rVV10 single point, with a search for lower electronic states, 9 runs (109 to 114 atoms): 43 to 171 s each on 16 vCPUs (AMD EPYC, Intel Xeon).", "r²SCAN+rVV10 relaxation of a molecule in the DFT code, with the learned potential PET-MAD choosing the steps, 2 runs (2 to 5 atoms): 28 to 29 s each on 8 vCPUs (AMD EPYC, Intel Xeon).", "r²SCAN+rVV10 single point of a molecule in the DFT code, with a search for lower electronic states, 2 runs (2 to 5 atoms): 35 to 48 s each on 8 vCPUs (AMD EPYC, Intel Xeon).", "search for the step's paths with the learned potential PET-MAD and D3(BJ) (114 atoms): 2,175 s on 16 vCPUs (AMD EPYC).", "first guesses at the step's saddles with the learned potential PET-MAD and D3(BJ) (114 atoms): 399 s on 16 vCPUs (AMD EPYC).", "searches for saddles and their ends with a learned potential, and not DFT, 3 runs (114 atoms): 24 to 102 s each on one shared H100.", "turning groups about their bonds, with no energies: 3 s on 4 vCPUs (AMD EPYC).", "checks of the proposed structures with the learned potential PET-MAD and D3(BJ) (114 atoms): 194 s on 8 vCPUs (AMD EPYC).", "r²SCAN+rVV10 search for saddles and their ends in the DFT code, with the learned potential PET-MAD choosing the steps (114 atoms): 495 s on 32 vCPUs (AMD EPYC).", "rev-vdW-DF2 single point of a molecule in the DFT code, with a search for lower electronic states, 2 runs (2 to 5 atoms): 30 to 46 s each on 8 vCPUs (Intel Xeon).", "optB88-vdW single point of a molecule in the DFT code, with a search for lower electronic states, 2 runs (2 to 5 atoms): 27 to 34 s each on 8 vCPUs (Intel Xeon).", "HSE06-D3(BJ) single point of a molecule in the DFT code, with a search for lower electronic states, 2 runs (2 to 5 atoms): 24 to 45 s each on 8 vCPUs (Intel Xeon).", "ωB97M-V single point of a molecule in the DFT code, with a search for lower electronic states, 2 runs (2 to 5 atoms): 89 to 125 s each on 8 vCPUs (Intel Xeon).", "rev-vdW-DF2 single point, with a search for lower electronic states, 2 runs (109 to 114 atoms): 32 to 39 s each on 16 vCPUs (AMD EPYC).", "optB88-vdW single point, with a search for lower electronic states, 2 runs (109 to 114 atoms): 42 to 54 s each on 16 vCPUs (AMD EPYC, Intel Xeon).", "HSE06-D3(BJ) single point, with a search for lower electronic states (109 atoms): 13 s on one H200.", "ωB97M-V single point, with a search for lower electronic states (109 atoms): 26 s on one H200.", "rev-vdW-DF2 single points on 4 structures in the DFT code, with a search for lower electronic states (114 atoms): 346 s on 16 vCPUs (AMD EPYC).", "optB88-vdW single points on 4 structures in the DFT code, with a search for lower electronic states (114 atoms): 507 s on 16 vCPUs (Intel Xeon).", "HSE06-D3(BJ) single points on 4 structures in the DFT code, with a search for lower electronic states (114 atoms): 709 s on 16 vCPUs (AMD EPYC).", "ωB97M-V single points on 4 structures in the DFT code, with a search for lower electronic states (114 atoms): 1,471 s on 16 vCPUs (AMD EPYC).", "r²SCAN+rVV10 force constants by finite differences in the DFT code, 5 runs (109 to 114 atoms): 118 to 978 s each on 16 vCPUs (AMD EPYC, Intel Xeon).", "r²SCAN+rVV10 force constants by finite differences in the DFT code, 2 runs (2 to 5 atoms): 95 to 286 s each on 8 vCPUs (Intel Xeon).", "HSE06-D3(BJ) single point, with a search for lower electronic states (114 atoms): 145 s on 16 vCPUs (AMD EPYC).", "ωB97M-V single point, with a search for lower electronic states (114 atoms): 545 s on 16 vCPUs (AMD EPYC)."]}